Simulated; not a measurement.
{"formula": "Tl3CeDy2S6", "space_group": "C2/m", "property": "band gap", "method": {"name": "HSE06, without phonons or spin–orbit coupling", "program": "Our DFT code (and our DFT code for the ground state's spin–orbit coupling)", "known_error": "We have no test on such magnets, and in our tests on 44 magnetic insulators of 3d metals HSE06 missed the measured gap by 0.7 eV on average."}, "notes": ["Whether the gap is direct is judged in the zone of the magnetic cell, which is twice as large as the crystal's primitive cell and folds its bands.", "Spin–orbit coupling, which is left out, may narrow this gap.", "In our tests on 202 insulators with thallium, it took 0.15 eV off the gap in the median, and up to 1.0.", "Real 4f levels can lie within the gap, and absorb light below it.", "The remaining notes are on the crystal's structure and ground state.", "Dy is calculated as trivalent, with its 4f electrons held in the core, so their moment and levels are left out. Its PAW file is pslibrary's, regenerated with an added f projector that was set by agreement with VASP.", "r²SCAN leaves the 4f electron of trivalent Ce at the Fermi level, which can make an insulator a metal. A partly filled 4f shell has several states in r²SCAN, and a calculation can end in one that is up to 0.1 eV per atom above the lowest.", "r²SCAN+rVV10 can choose the wrong magnetic order, or give one to a crystal that really has none."], "caution": "The crystal's structure or ground state is in some doubt; see the notes after the results.", "values": {"band_gap_eV": 2.28, "gap_type": "indirect", "least_direct_gap_eV": 2.48, "band_gap_with_spin_orbit_eV": null}, "structure": {"cell": {"a": 7.025, "b": 12.161, "c": 7.79, "beta": 107.47}, "sites": [["Tl", "2a", 0, 0, 0], ["Tl", "4g", 0, 0.335, 0], ["Ce", "2d", 0, 0.5, 0.5], ["Dy", "4h", 0, 0.1667, 0.5], ["S", "4i", 0.2228, 0, 0.7001], ["S", "8j", 0.2397, 0.3279, 0.7028]], "relaxed_in": "r²SCAN+rVV10", "starting_structure": "a calculated one from the Alexandria database"}, "ground_state": {"method": "r²SCAN+rVV10", "program": "Our DFT code, and our DFT code for spin–orbit coupling", "energy_above_hull_meV_per_atom": 4, "band_gap_eV": 0.9, "band_gap_with_spin_orbit_eV": 0.78, "magnetic_order_without_the_4f_moments_of_Dy": "antiferromagnetic", "kind_of_order_is_decided_in_this_method": false}, "notes_on_the_results": {"notes": ["HSE06 with spin–orbit coupling isn't set up here for magnets. The change that the coupling makes in r²SCAN+rVV10 would leave a gap of 2.16 eV, but what it does to this partly filled shell there needn't hold in HSE06.", "The remaining notes are on the crystal's structure and ground state.", "The magnetic order is undecided, since the states that were compared may fill their orbitals differently.", "The earlier builds can't add it with PAW files that hold 4f electrons in the core. The runs started from the ground state's moments, but not from its filling of the f orbitals, and may have ended in another. The two runs' gaps are 0.86 eV with the coupling and 0.98 eV without it, and the gap that is given adds that change to the ground state's own. The run with the coupling was started afresh, and also from the state without it. The starts ended within 0.1 meV per atom of each other, and the first is given."]}, "run_times": {"this_property": ["Our DFT code, HSE06 single point with band energies, with its SCF unconverged, 2 runs (24 atoms, 12 k-points, bands at 10 k-points, spin-polarised): 69 to 95 s each on 32 vCPUs (AMD EPYC).", "Our DFT code, PBEsol+U single point, 2 runs (24 atoms, 4 k-points, spin-polarised): 25 to 69 s each on 4 vCPUs (Intel Xeon).", "Our DFT code, PBEsol+U single point (24 atoms, 4 k-points, spin-polarised): 40 s on 16 vCPUs (AMD EPYC).", "Our DFT code, PBEsol+U search for the lowest filling of the orbitals (24 atoms, 4 k-points, spin-polarised, light settings): 84 s on 4 vCPUs (Intel Xeon).", "Our DFT code, HSE06 single point with band energies (24 atoms, 12 k-points, bands at 10 k-points, spin-polarised): 26 min on 32 vCPUs (AMD EPYC).", "Together these used 16 vCPU-hours."]}}